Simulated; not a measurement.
{"material": "amorphous SiO₂/largely crystalline HfO₂ with an oxide layer of 75% Rb and 25% Ga", "family": "dipole layers between amorphous silica and largely crystalline hafnia", "design": {"dopant": "Ga", "codopant": "Rb", "share": 75}, "added_cations_1e14_per_cm2": {"Ga": 1.81, "Rb": 5.44}, "method": "Learned potentials made this structure. NEP89 quenched the two films, and PET-MAD relaxed them, and then, with every mass set to 25 u, melted the middle of the stack at 5000 K, held it at 3200 K for 4.5 ps, cooled it to 1400 K in 9 ps and then to 100 K, and relaxed it. r²SCAN at 500 eV (PAW, Γ point, dipole correction) then relaxed it for up to 12 steps, towards 0.12 eV/Å. Atoms tagged 0 stayed where the potentials put them, and those tagged 2 moved as one body. The undoped stacks' and crystalline oxides' values were calculated beforehand in the DFT code, with the same PAW files. A threshold shift is the vacuum step of a blank, which is the same stack with a layer of HfO₂, less this stack's.", "check_against_measurements": "This method missed its check: for six elements, differences between mean shifts were 0.32 V off, where 0.25 was allowed and predicting no change gives 0.44. That supports a large change's direction, and not its size. The other quantities are unchecked. No measured shift was compared for Ga. No measured shift was compared for Rb.", "limits": "There is no silicon channel, gate metal or fixed charge, and the layer was put at the interface by hand. The potentials have no explicit long-range electrostatics. PET-MAD's energies favour large dipoles more than r²SCAN's do, so it probably exaggerates differences between layers. The slab's free faces can set its gap. The melt's height is fixed by an assumed volume for each oxide, which the added thickness mostly repeats.", "note": "This is one small glass. Its step scatters from glass to glass by 0.6 to 1.2 V, depending on the layer, so only the mean of many is a prediction. A state's shares are as the DFT code divides it among the atoms, and another division would give other shares.", "zero_of_the_shifts": "The blank only adds HfO₂ to HfO₂, which should shift nothing, yet its vacuum step lies 0.26 ± 0.05 V from that of the stack with no layer, for an unknown cause. So the zero of these shifts is unsure by about that much, and those from the blank were mostly more negative than the measured ones.", "threshold_shift_of_all_cells_V": {"mean": -1.394, "standard_error": 0.114, "cells": 125, "mean_from_the_stack_with_no_layer": -1.127}, "r2SCAN": {"vacuum_step_hafnia_less_silica_eV": -1.128, "slab_gap_eV": 4.306, "highest_filled_state_shares": {"O": 0.93, "Si": 0.0, "Hf": 0.05, "Rb": 0.01, "Ga": 0.0}, "lowest_empty_state_shares": {"O": 0.39, "Si": 0.0, "Hf": 0.6, "Rb": 0.0, "Ga": 0.0}, "threshold_shift_V": -0.517, "largest_force_left_eV_per_angstrom": 0.078, "dopants": {"Ga": {"effective_coordination_number": 3.91, "oxygen_bond_angstrom": 1.827, "share_of_its_oxygens_on_Si": 0.62, "share_of_its_oxygens_on_Hf": 0.38}, "Rb": {"effective_coordination_number": 7.36, "oxygen_bond_angstrom": 3.061, "share_of_its_oxygens_on_Si": 0.47, "share_of_its_oxygens_on_Hf": 0.61}}, "Si_O_Si_bridges": 44, "oxygens_on_one_Si": 8, "O_O_bonds": 0}, "structure_from_the_learned_potentials": {"cell_angstrom": [10.5, 10.5, 29.0], "elements": "O O O O O O Si Si Si O O O Si O Si Si Si Si O O O O O Si O O O Si O O Si O O O Si O O O Si O O Si O O O O O Si Si O Si O O O O O Si O O Si O Si O Si Si Si O O Si O O O O Hf Hf O Hf Hf O O Hf O O O Hf O O O O O O O Hf O Hf O O O O O Hf Hf O O O Hf Hf Hf O Hf O Hf O O O Hf O Hf O O O O O Hf O O O O O Hf O O Hf O Hf O O O Hf O O Hf Hf O Rb Rb O O O Ga Ga Rb O O Rb O Rb Rb", "tags": "11001100000011010001100001110101101101101100000100001011100001010101011112222112122221212122212121222122211211112112121221211112221211111111221211111111111111", "positions_angstrom": [[0.131, 8.686, 12.338], [3.752, 5.288, 10.818], [2.245, 6.961, 5.908], [9.739, 0.756, 5.121], [0.577, 1.114, 11.012], [6.972, 10.175, 10.096], [4.377, 3.445, 6.689], [8.325, 4.834, 6.47], [2.793, 5.748, 6.836], [3.972, 4.904, 6.057], [1.731, 2.239, 8.759], [9.006, 8.667, 5.449], [5.328, 9.984, 13.395], [4.586, 8.778, 12.598], [6.05, 4.673, 8.697], [7.608, 0.302, 11.431], [5.438, 9.182, 6.526], [8.047, 7.608, 6.246], [8.058, 1.578, 6.892], [2.707, 2.455, 11.246], [3.634, 7.821, 10.368], [2.16, 9.079, 7.658], [0.265, 2.458, 6.698], [9.608, 6.411, 8.48], [4.755, 3.789, 8.25], [7.034, 3.866, 9.693], [2.336, 7.341, 12.662], [0.223, 9.998, 11.253], [3.973, 8.956, 5.85], [8.538, 4.315, 11.806], [6.451, 1.424, 6.77], [7.442, 1.935, 11.503], [3.463, 4.253, 13.378], [10.213, 9.863, 7.328], [9.939, 4.957, 11.199], [0.426, 3.76, 10.699], [1.187, 9.284, 5.251], [5.611, 6.107, 9.318], [4.446, 4.893, 12.273], [9.506, 5.06, 7.582], [9.478, 5.982, 10.027], [0.736, 7.327, 13.017], [5.422, 9.258, 8.169], [1.712, 4.614, 7.308], [3.032, 2.526, 6.576], [6.487, 8.022, 6.119], [5.645, 2.652, 6.058], [4.028, 6.425, 9.649], [9.346, 2.083, 6.032], [3.34, 6.514, 8.149], [2.411, 8.58, 6.123], [6.914, 4.845, 7.316], [5.634, 9.656, 14.93], [8.411, 7.38, 7.855], [0.455, 9.359, 9.796], [9.113, 10.316, 11.53], [1.354, 2.403, 10.375], [0.404, 7.352, 8.252], [8.251, 6.157, 5.533], [1.647, 2.975, 7.33], [6.047, 0.08, 5.966], [3.212, 8.436, 11.813], [5.942, 1.275, 8.303], [7.197, 3.513, 11.246], [10.173, 9.781, 5.707], [5.63, 10.479, 9.22], [8.738, 3.546, 5.548], [4.422, 0.258, 10.191], [0.667, 8.96, 8.272], [4.983, 6.155, 13.163], [2.319, 9.826, 11.703], [5.839, 3.987, 11.998], [5.848, 9.708, 20.189], [2.029, 4.431, 22.346], [9.026, 4.425, 22.352], [0.277, 0.29, 22.055], [0.282, 7.014, 23.448], [0.306, 3.924, 19.519], [1.42, 9.473, 19.916], [7.28, 5.54, 22.068], [7.549, 3.176, 19.79], [7.28, 0.291, 22.062], [5.531, 5.871, 23.879], [0.261, 3.011, 21.864], [3.778, 1.762, 23.448], [9.37, 2.191, 19.747], [2.027, 0.622, 23.865], [2.148, 5.308, 15.736], [5.525, 3.059, 23.832], [5.286, 4.6, 15.874], [2.037, 8.314, 23.811], [3.796, 8.264, 21.859], [0.273, 1.763, 23.447], [7.418, 4.053, 17.859], [3.787, 7.017, 23.447], [5.523, 3.478, 19.809], [9.032, 8.312, 23.825], [0.074, 5.922, 12.366], [2.033, 5.875, 23.871], [2.02, 3.061, 23.814], [5.532, 9.676, 22.343], [5.349, 3.499, 17.472], [9.028, 0.616, 23.872], [3.781, 0.291, 22.053], [5.537, 8.313, 23.822], [7.227, 8.341, 19.653], [0.159, 7.922, 19.268], [5.531, 4.426, 22.355], [9.417, 5.69, 16.379], [0.141, 0.554, 19.707], [3.535, 3.753, 18.097], [3.381, 2.744, 19.78], [5.523, 0.616, 23.87], [10.21, 0.452, 17.789], [7.323, 1.521, 18.574], [7.276, 1.763, 23.454], [9.108, 9.489, 20.181], [9.028, 9.676, 22.345], [5.28, 1.666, 16.857], [9.035, 5.869, 23.876], [3.786, 3.012, 21.866], [4.09, 7.397, 16.0], [3.784, 5.538, 22.063], [5.686, 0.407, 18.446], [6.83, 10.192, 12.737], [6.238, 9.122, 17.723], [0.461, 7.318, 14.6], [9.019, 3.06, 23.83], [7.274, 3.009, 21.869], [2.03, 9.68, 22.339], [8.952, 4.598, 20.231], [0.278, 5.537, 22.062], [7.816, 6.106, 17.448], [3.96, 0.964, 19.142], [9.131, 2.082, 17.336], [0.02, 3.463, 17.63], [1.489, 2.015, 19.607], [8.798, 7.644, 18.441], [3.943, 5.682, 14.932], [0.859, 8.165, 17.441], [0.276, 8.262, 21.862], [7.284, 7.016, 23.454], [0.705, 6.398, 16.481], [7.286, 8.261, 21.864], [0.88, 3.323, 14.142], [6.486, 2.376, 14.364], [6.519, 6.624, 19.073], [8.904, 1.804, 15.514], [7.052, 7.094, 15.957], [5.664, 8.266, 16.138], [3.479, 0.866, 11.59], [7.48, 7.12, 12.878], [2.129, 4.37, 20.316], [0.592, 6.004, 18.845], [3.641, 6.656, 19.296], [4.438, 0.816, 13.161], [2.502, 10.285, 16.832], [9.062, 9.434, 15.584]]}, "structure_after_r2SCAN": {"cell_angstrom": [10.5, 10.5, 29.0], "elements": "O O O O O O Si Si Si O O O Si O Si Si Si Si O O O O O Si O O O Si O O Si O O O Si O O O Si O O Si O O O O O Si Si O Si O O O O O Si O O Si O Si O Si Si Si O O Si O O O O Hf Hf O Hf Hf O O Hf O O O Hf O O O O O O O Hf O Hf O O O O O Hf Hf O O O Hf Hf Hf O Hf O Hf O O O Hf O Hf O O O O O Hf O O O O O Hf O O Hf O Hf O O O Hf O O Hf Hf O Rb Rb O O O Ga Ga Rb O O Rb O Rb Rb", "tags": "11001100000011010001100001110101101101101100000100001011100001010101011112222112122221212122212121222122211211112112121221211112221211111111221211111111111111", "positions_angstrom": [[0.176, 8.683, 12.292], [3.716, 5.263, 10.744], [2.245, 6.961, 5.908], [9.739, 0.756, 5.121], [0.611, 1.14, 11.027], [7.05, 10.16, 10.034], [4.377, 3.445, 6.689], [8.325, 4.834, 6.47], [2.793, 5.748, 6.836], [3.972, 4.904, 6.057], [1.731, 2.239, 8.759], [9.006, 8.667, 5.449], [5.349, 10.116, 13.321], [4.614, 8.873, 12.57], [6.05, 4.673, 8.697], [7.674, 0.338, 11.359], [5.438, 9.182, 6.526], [8.047, 7.608, 6.246], [8.058, 1.578, 6.892], [2.733, 2.51, 11.199], [3.707, 7.844, 10.348], [2.16, 9.079, 7.658], [0.265, 2.458, 6.698], [9.608, 6.411, 8.48], [4.755, 3.789, 8.25], [7.118, 3.886, 9.611], [2.401, 7.371, 12.601], [0.283, 10.013, 11.246], [3.973, 8.956, 5.85], [8.569, 4.336, 11.773], [6.451, 1.424, 6.77], [7.528, 1.961, 11.373], [3.612, 4.24, 13.332], [10.213, 9.863, 7.328], [9.97, 4.97, 11.178], [0.436, 3.78, 10.64], [1.187, 9.284, 5.251], [5.627, 6.108, 9.33], [4.496, 4.889, 12.164], [9.506, 5.06, 7.582], [9.467, 6.008, 10.027], [0.801, 7.326, 12.953], [5.422, 9.258, 8.169], [1.712, 4.614, 7.308], [3.032, 2.526, 6.576], [6.487, 8.022, 6.119], [5.645, 2.652, 6.058], [4.035, 6.432, 9.633], [9.346, 2.083, 6.032], [3.34, 6.514, 8.149], [2.411, 8.58, 6.123], [6.914, 4.845, 7.316], [5.647, 9.823, 14.858], [8.411, 7.38, 7.855], [0.476, 9.39, 9.778], [9.161, 10.321, 11.528], [1.363, 2.425, 10.364], [0.404, 7.352, 8.252], [8.251, 6.157, 5.533], [1.647, 2.975, 7.33], [6.047, 0.08, 5.966], [3.261, 8.483, 11.773], [5.942, 1.275, 8.303], [7.262, 3.534, 11.161], [10.173, 9.781, 5.707], [5.672, 10.471, 9.213], [8.738, 3.546, 5.548], [4.496, 0.24, 10.219], [0.667, 8.96, 8.272], [5.038, 6.211, 12.948], [2.336, 9.861, 11.664], [5.871, 3.982, 11.849], [5.945, 9.616, 19.733], [2.133, 4.338, 21.888], [9.13, 4.332, 21.894], [0.382, 0.197, 21.596], [0.387, 6.922, 22.989], [0.437, 3.806, 19.105], [1.549, 9.395, 19.555], [7.385, 5.447, 21.609], [7.699, 3.065, 19.368], [7.385, 0.198, 21.603], [5.636, 5.778, 23.42], [0.366, 2.918, 21.405], [3.883, 1.669, 22.989], [9.53, 2.105, 19.306], [2.132, 0.529, 23.406], [2.332, 5.402, 15.594], [5.63, 2.966, 23.373], [5.584, 4.864, 15.751], [2.142, 8.222, 23.352], [3.901, 8.171, 21.4], [0.378, 1.67, 22.988], [7.635, 3.89, 17.441], [3.892, 6.924, 22.988], [5.648, 3.435, 19.366], [9.137, 8.219, 23.366], [0.167, 5.922, 12.296], [2.138, 5.782, 23.412], [2.125, 2.968, 23.355], [5.637, 9.583, 21.884], [5.485, 3.52, 17.181], [9.133, 0.524, 23.414], [3.886, 0.198, 21.594], [5.642, 8.22, 23.364], [7.315, 8.214, 19.17], [0.219, 7.81, 19.017], [5.636, 4.333, 21.896], [9.489, 5.524, 15.997], [0.269, 0.452, 19.225], [3.615, 3.626, 17.65], [3.49, 2.624, 19.331], [5.628, 0.523, 23.412], [10.322, 0.416, 17.323], [7.489, 1.376, 18.243], [7.381, 1.67, 22.996], [9.231, 9.359, 19.709], [9.132, 9.583, 21.887], [5.539, 1.732, 16.486], [9.14, 5.776, 23.418], [3.891, 2.919, 21.407], [4.257, 7.502, 15.783], [3.889, 5.446, 21.604], [5.849, 0.333, 17.985], [6.842, 10.293, 12.65], [6.582, 9.08, 17.333], [0.548, 7.333, 14.517], [9.124, 2.967, 23.372], [7.379, 2.916, 21.411], [2.135, 9.587, 21.88], [9.075, 4.492, 19.802], [0.383, 5.444, 21.603], [7.841, 5.998, 16.917], [4.105, 0.873, 18.651], [9.245, 2.066, 16.903], [0.198, 3.388, 17.194], [1.622, 1.895, 19.162], [8.9, 7.372, 18.087], [4.104, 5.773, 14.785], [0.94, 8.089, 17.219], [0.381, 8.169, 21.403], [7.389, 6.923, 22.995], [0.75, 6.281, 16.332], [7.391, 8.168, 21.406], [1.081, 3.254, 14.158], [6.678, 2.522, 14.148], [6.525, 6.544, 18.514], [9.101, 1.812, 15.072], [7.278, 7.167, 15.424], [5.888, 8.262, 15.791], [3.49, 0.919, 11.536], [7.407, 7.328, 12.162], [2.257, 4.267, 19.868], [0.694, 5.888, 18.5], [3.702, 6.664, 18.838], [4.442, 0.932, 13.099], [2.588, 10.11, 16.375], [9.184, 9.424, 15.12]]}, "run_times": ["melt and quench of 2 cells with the learned potential PET-MAD, 64 runs (158 atoms): 2,617 to 5,335 s each on 4 vCPUs (AMD EPYC, Intel Xeon).", "r²SCAN relaxation, 125 runs (158 atoms): 124 to 1,173 s each on 16 vCPUs (AMD EPYC, Intel Xeon).", "HSE06 single point, 4 runs (158 atoms): 615 to 832 s each on 16 vCPUs (Intel Xeon)."]}